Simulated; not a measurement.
{"formula": "Ag2HgSiSe4", "space_group": "I-42m", "property": "band gap", "method": {"name": "HSE06, without phonons or spin–orbit coupling, but for the values that name the coupling", "program": "dft", "known_error": "In our tests on 80 compounds of Cu or Ag, HSE06 missed the measured gap by 0.35 eV on average, and was usually too narrow."}, "notes": ["The change that spin–orbit coupling makes to the gap is from HSE06 made self-consistent with it.", "Coordinates of k are in the reciprocal axes of the conventional cell.", "The remaining notes are on the crystal's structure and ground state.", "The ground state's two gaps alone don't show whether spin–orbit coupling has inverted the bands."], "values": {"band_gap_eV": 0.93, "gap_type": "indirect", "valence_top_at": "zone-boundary point k = (0.5, 0.5, 0)", "conduction_bottom_at": "Γ", "least_direct_gap_eV": 0.99, "least_direct_gap_at": "Γ", "band_gap_with_spin_orbit_eV": 0.91, "gap_type_with_spin_orbit": "direct, or nearly so", "least_direct_gap_with_spin_orbit_eV": 0.91}, "structure": {"cell": {"a": 5.827, "c": 11.976}, "sites": [["Ag", "4d", 0, 0.5, 0.25], ["Hg", "2a", 0, 0, 0], ["Si", "2b", 0, 0, 0.5], ["Se", "8i", 0.22, 0.22, 0.3834]], "relaxed_in": "r²SCAN+rVV10", "starting_structure": "a calculated one, made by putting other elements into a structure from the Materials Project or the Crystallography Open Database and relaxing it with the learned potential PET-OMat"}, "ground_state": {"method": "r²SCAN+rVV10", "program": "dft", "energy_above_hull_meV_per_atom": 29, "band_gap_eV": 0.31, "band_gap_with_spin_orbit_eV": 0.31, "magnetic_order": "none"}, "run_times": {"this_property": ["HSE06 single point with band energies (8 atoms, 75 k-points, bands at 2 k-points): 31 s on 16 vCPUs (AMD EPYC).", "HSE06 single point (8 atoms, 75 k-points): 20 s on 16 vCPUs (AMD EPYC).", "HSE06+SOC single point with band energies (8 atoms, 75 k-points, bands at 1 k-point): 2.3 min on 32 vCPUs (AMD EPYC).", "Together these used 86 vCPU-minutes."]}}